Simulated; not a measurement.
{"formula": "GaAl3N4", "space_group": "Pm", "property": "point defect", "of": {"defect": "Ho on Ga's site"}, "method": {"name": "HSE06 supercell at one k-point, with the atoms held where r²SCAN left them after a search in PBEsol, and corrected for its size, with the 4f electrons of Ho held in the core, as many as Ho³⁺ has", "program": "VASP 6.6.1, with our DFT code for the band gap and the permittivities, and pydefect 0.10.1 for the correction", "known_error": "This sort of defect wasn't checked systematically, but donors' levels deeper than 0.1 eV were 0.3 eV from measured ones on average, and anion vacancies' 0.5 eV; any level at which the 4f shell of Ho gains or loses an electron is missing, and so is any charge that needs one; it binds localised holes less deeply than our study in r²SCAN, by up to 2 eV in the widest gaps."}, "notes": ["Charges from +2 to −4 were calculated, in a supercell of 64 atoms whose images lie 9.7 Å apart. There, at one mean-value k-point, away from Γ, VASP relaxed 21 defect structures with PBEsol, and then, with r²SCAN, the best at each charge that the defect held. A relaxation stops, often at its first step in the second functional, once it is predicted to gain under 4 meV more in the first or 8 meV in the second, and that gain is counted. One that runs out of steps may have up to 50 meV left. The size correction (after Kumagai and Oba) uses a static permittivity of 8.1 to 9.4 by axis.", "An electron that might trap itself beside it wasn't sought.", "The remaining notes are on the crystal's structure and ground state.", "The gap in r²SCAN is typically 20 to 30% too narrow, by our tests."], "caution": "Some of these results are doubtful; see the notes after them.", "structure": {"cell": {"a": 5.038, "b": 3.125, "c": 5.411, "beta": 90.04}, "sites": [["Ga", "1a", 0, 0, 0], ["Al", "1a", 0.4985, 0, 0.3346], ["Al", "1b", 0.4988, 0.5, 0.8313], ["Al", "1b", 0.9992, 0.5, 0.4989], ["N", "1a", 0.3888, 0, 0.9999], ["N", "1a", 0.8761, 0, 0.3403], ["N", "1b", 0.3768, 0.5, 0.4991], ["N", "1b", 0.8741, 0.5, 0.8255]], "relaxed_in": "r²SCAN", "starting_structure": "a calculated one from the Materials Project"}, "values": {"stable_charges": null, "transition_levels": null}, "ground_state": {"method": "r²SCAN", "program": "our DFT code", "energy_above_hull_meV_per_atom": 4, "magnetic_order": "none"}, "notes_on_the_results": {"notes": ["VASP then ran HSE06 on two of the defect's structures and on the perfect cell, with the atoms held. Those are the states that were stable in r²SCAN or might become so, and the hybrid hasn't tested any other charge. The valence-band top is the perfect cell's highest level, moved by r²SCAN's step from its k-point to the true top, and the gap of 4.9 eV is HSE06's by our DFT code.", "Its levels in HSE06 aren't settled, since the study in r²SCAN, with self-interaction taken out, traps a hole on it, and the hybrid binds it less than that study does, and by under 0.6 eV if at all, on a structure from that study.", "Counting from the valence-band top, the study from r²SCAN's energies, in the same gap, has (+1/0) at 0.38 eV. That study's energy at a charge of +1 isn't plain r²SCAN's, whose self-interaction tends to spread a carrier. The trapped hole's energy is taken from its orbital, as calculated in the same structure without that carrier.", "These further numbers aren't settled. By HSE06's own states, at +1 and 0, (+1/0) lies 0.14 eV above the valence-band top.", "Another form of this crystal is 3 meV per atom lower, so this one may be unstable to a distortion that this supercell can't hold."]}, "run_times": {"this_property": ["Our DFT code, r²SCAN single point (8 atoms, 108 k-points): 5 s on 4 vCPUs (AMD EPYC 9R45).", "Our DFT code, HSE06 single point with band energies (8 atoms, 72 k-points, bands at 2 k-points): 32 s on 16 vCPUs (Intel Xeon).", "Our DFT code, r²SCAN single point with band energies (8 atoms, 216 k-points, bands at 4 k-points): 9 s on 4 vCPUs (Intel Xeon Platinum 8375C).", "Our DFT code, r²SCAN DFPT Γ-point phonons, permittivity and Born charges with their ground state (8 atoms, 108 k-points, further k-points of its own for the field's response): 11 s on 16 vCPUs (Intel Xeon).", "pydefect, finite-size charge corrections, 31 runs: 2 to 3 s each on 4 vCPUs, summing to 63 s.", "Its runs, timed or not, include those on the perfect crystal, and the semilocal search for the defect's structures."]}}